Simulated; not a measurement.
{"formula": "Zr2Co12P7", "space_group": "P-6", "property": "surface energy and work function", "of": {"face": "(1 1 -2 0)", "terminations": ["Zr (out of Zr2P), with CoP at 0.79 Å and P at 1.30 Å beneath it as cut", "Co, with ZrP (out of Zr2P) at 0.16 Å, Co at 0.29 Å, CoP at 0.96 Å and CoP at 1.51 Å beneath it as cut"]}, "method": {"name": "r²SCAN on a slab", "program": "dft", "known_error": "In our r²SCAN tests on four faces of Fe and Ni, work functions were 0.25 to 1.0 eV too low, and Fe's mean surface energy matched measurement; other magnets' are untested."}, "notes": ["The slab was started in the crystal's magnetic order, and no other was tried at the face.", "The surface stress is rough: in our test on one face of a metal, it went from 0.8 to 1.9 N/m with the mesh and the thickness.", "The moments are sizes, for each element's outermost atoms, however deep those lie. Each is within a sphere whose radius is about 0.4 of its atom's shortest bond, so a change in that bond at the face changes the value by that alone.", "The cut isn't flat, but goes round some atoms.", "The cut breaks 20.3 Zr–Co (2.85 to 3.14 Å), 18.4 Co–P (2.11 to 2.52 Å), 16.6 Co–Co (2.53 to 2.65 Å) and 7.4 Zr–P (2.76 to 2.77 Å) bonds per nm², for the two new faces together.", "The slab's two sides differ, so its energy and stress are their means, and any pair of numbers is in the order of the terminations.", "The slab is bare and stoichiometric. A learned potential (PET-OMat) chose its cut and starting positions, from which r²SCAN relaxed it, with its middle held. A reconstruction may have been missed, and no other thickness was tried.", "The remaining notes are on the crystal's structure and ground state.", "r²SCAN can give a metal moments that are too large, or that the real one lacks, and can choose the wrong order."], "structure": {"cell": {"a": 8.836, "c": 3.546}, "sites": [["Zr", "1a", 0, 0, 0], ["Zr", "1d", "1/3", "2/3", 0.5], ["Co", "3j", 0.1027, 0.3958, 0], ["Co", "3j", 0.3921, 0.2136, 0], ["Co", "3k", 0.0507, 0.7698, 0.5], ["Co", "3k", 0.5348, 0.1003, 0.5], ["P", "1e", "2/3", "1/3", 0], ["P", "3j", 0.0775, 0.6281, 0], ["P", "3k", 0.2588, 0.0419, 0.5]], "relaxed_in": "r²SCAN", "starting_structure": "a calculated one from the Materials Project", "slab": {"atoms": 63, "thickness_A": 13.3, "surface_cell": {"a": 3.55, "b": 15.3, "gamma": 90.0}}}, "values": {"mean_surface_energy_J_per_m2": 2.32, "work_function_eV": [3.82, 4.06], "mean_tensile_surface_stress_averaged_over_directions_N_per_m": 0.1, "outer_atoms_move_out_from_slab_middle_A": [{"Zr": -0.35}, {"Co": -0.05}], "moment_within_spheres_of_topmost_atoms_μB": [{"Co": 0.3}, {"Co": 1.34}], "their_moment_within_spheres_in_the_crystal_μB": [{"Co": 0.44}, {"Co": 0.47}]}, "ground_state": {"method": "r²SCAN", "program": "dft", "energy_above_hull_meV_per_atom": 0, "magnetic_order": "ferromagnetic"}, "notes_on_the_results": {"notes": ["Another cut of this face gives 2.42 J/m², as the mean of its two sides."]}, "run_times": {"this_property": ["The learned potential PET-OMat, first guess at the structure, which DFT may not use (21 atoms): 7 s on 4 vCPUs (Intel Xeon).", "The learned potential PET-OMat, screening and relaxations of candidate slabs, 4 runs: from 58 s (at most 96 atoms, 1 face) to 3.5 min (at most 96 atoms, 8 faces) on 16 vCPUs (AMD EPYC), summing to 8.9 min.", "r²SCAN relaxation in a fixed cell (105 atoms, 16 k-points, spin-polarised, cell with vacuum, 7 steps): 21 min on 32 vCPUs (Intel Xeon).", "r²SCAN relaxation in a fixed cell, 3 runs (spin-polarised, cell with vacuum): from 4.0 min (42 atoms, 55 k-points, 6 steps) to 20 min (63 atoms, 33 k-points, 6 steps) on 16 vCPUs (Intel Xeon), summing to 32 min.", "r²SCAN single point, 7 runs (spin-polarised): from 3.3 min (21 atoms, 960 k-points) to 27 min (105 atoms, 30 k-points, cell with vacuum) on 16 vCPUs, summing to 64 min.", "Together these used 39 vCPU-hours.", "These runs were for 4 cuts of its faces together."]}}